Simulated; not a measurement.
{"formula": "ZnS", "space_group": "P3m1", "property": "relaxed structure and formation energy", "method": {"name": "r²SCAN", "program": "dft", "known_error": "On compounds other than oxides and halides in our tests, it missed measured formation enthalpies by 0.06 eV per atom and volumes by 1.6% on average. Its competing phases and elements may have used any of our builds. Put on one zero, their energies agreed within 0.13 meV per atom in nine of ten, but about one magnetic run in fifty ended in another state."}, "notes": ["A learned potential took the relaxation's first steps, and DFT finished it. No distortion of lower symmetry was looked for, except any that an order of spins or orbitals brings, so the crystal may be unstable against one.", "The hull is built from a list of measured and predicted phases of these elements, in the same method. Most of those were relaxed by a learned potential and then loosely by DFT, which in a few left the potential's cell as it was.", "A label such as Zn1 counts that element's sites, in the structure's order.", "The formation energy is relative to hcp Zn and orthorhombic S₈.", "The gap in r²SCAN is typically 20 to 30% too narrow, by our tests."], "structure": {"cell": {"a": 3.81, "c": 56.043}, "sites": [["Zn", "1a", 0, 0, 0], ["Zn", "1a", 0, 0, 0.1112], ["Zn", "1a", 0, 0, 0.2778], ["Zn", "1a", 0, 0, 0.389], ["Zn", "1a", 0, 0, 0.6112], ["Zn", "1a", 0, 0, 0.7778], ["Zn", "1b", "1/3", "2/3", 0.0556], ["Zn", "1b", "1/3", "2/3", 0.2222], ["Zn", "1b", "1/3", "2/3", 0.4445], ["Zn", "1b", "1/3", "2/3", 0.5557], ["Zn", "1b", "1/3", "2/3", 0.7222], ["Zn", "1b", "1/3", "2/3", 0.8889], ["Zn", "1c", "2/3", "1/3", 0.1667], ["Zn", "1c", "2/3", "1/3", 0.3334], ["Zn", "1c", "2/3", "1/3", 0.5001], ["Zn", "1c", "2/3", "1/3", 0.6667], ["Zn", "1c", "2/3", "1/3", 0.8333], ["Zn", "1c", "2/3", "1/3", 0.9445], ["S", "1a", 0, 0, 0.0696], ["S", "1a", 0, 0, 0.2361], ["S", "1a", 0, 0, 0.3473], ["S", "1a", 0, 0, 0.5696], ["S", "1a", 0, 0, 0.7361], ["S", "1a", 0, 0, 0.9584], ["S", "1b", "1/3", "2/3", 0.0139], ["S", "1b", "1/3", "2/3", 0.1806], ["S", "1b", "1/3", "2/3", 0.4028], ["S", "1b", "1/3", "2/3", 0.5141], ["S", "1b", "1/3", "2/3", 0.6806], ["S", "1b", "1/3", "2/3", 0.8472], ["S", "1c", "2/3", "1/3", 0.1251], ["S", "1c", "2/3", "1/3", 0.2917], ["S", "1c", "2/3", "1/3", 0.4584], ["S", "1c", "2/3", "1/3", 0.6251], ["S", "1c", "2/3", "1/3", 0.7917], ["S", "1c", "2/3", "1/3", 0.9029]], "relaxed_in": "r²SCAN", "before_relaxation": {"source": "a calculated one from the Materials Project", "space_group": "P3m1", "cell": {"a": 3.808, "c": 56.045}, "sites": [["Zn", "1a", 0, 0, 0], ["Zn", "1a", 0, 0, 0.1112], ["Zn", "1a", 0, 0, 0.2778], ["Zn", "1a", 0, 0, 0.3889], ["Zn", "1a", 0, 0, 0.6112], ["Zn", "1a", 0, 0, 0.7778], ["Zn", "1b", "1/3", "2/3", 0.0556], ["Zn", "1b", "1/3", "2/3", 0.2223], ["Zn", "1b", "1/3", "2/3", 0.4444], ["Zn", "1b", "1/3", "2/3", 0.5556], ["Zn", "1b", "1/3", "2/3", 0.7223], ["Zn", "1b", "1/3", "2/3", 0.8889], ["Zn", "1c", "2/3", "1/3", 0.1667], ["Zn", "1c", "2/3", "1/3", 0.3334], ["Zn", "1c", "2/3", "1/3", 0.5], ["Zn", "1c", "2/3", "1/3", 0.6667], ["Zn", "1c", "2/3", "1/3", 0.8333], ["Zn", "1c", "2/3", "1/3", 0.9445], ["S", "1a", 0, 0, 0.0696], ["S", "1a", 0, 0, 0.2362], ["S", "1a", 0, 0, 0.3473], ["S", "1a", 0, 0, 0.5695], ["S", "1a", 0, 0, 0.7362], ["S", "1a", 0, 0, 0.9584], ["S", "1b", "1/3", "2/3", 0.0139], ["S", "1b", "1/3", "2/3", 0.1806], ["S", "1b", "1/3", "2/3", 0.4028], ["S", "1b", "1/3", "2/3", 0.514], ["S", "1b", "1/3", "2/3", 0.6806], ["S", "1b", "1/3", "2/3", 0.8472], ["S", "1c", "2/3", "1/3", 0.1251], ["S", "1c", "2/3", "1/3", 0.2917], ["S", "1c", "2/3", "1/3", 0.4584], ["S", "1c", "2/3", "1/3", 0.6251], ["S", "1c", "2/3", "1/3", 0.7917], ["S", "1c", "2/3", "1/3", 0.9029]]}}, "values": {"formation_energy_eV_per_atom": -0.981, "energy_above_hull_meV_per_atom": 0, "cohesive_energy_eV_per_atom": 3.19, "band_gap_eV": 2.72, "gap_is_direct": true, "least_direct_gap_eV": 2.72, "density_g_per_cm3": 4.13, "volume_Å3_per_atom": 19.57, "magnetic_order": "none", "dimensions_of_bonding": 3, "is_polar": true, "nearest_neighbours_Å": {"Zn–S": 2.33}, "neighbours": {"Zn1, Zn2, Zn3, Zn4, Zn5, Zn6, Zn7, Zn8, Zn9, Zn10, Zn11, Zn12, Zn13, Zn14, Zn15, Zn16, Zn17 and Zn18": "4 S at 2.33 to 2.34 Å [ZnS₄ tetrahedron]", "S1, S2, S3, S4, S5, S6, S7, S8, S9, S10, S11, S12, S13, S14, S15, S16, S17 and S18": "4 Zn at 2.33 to 2.34 Å"}, "shortest_distances_of_other_pairs_Å": {"Zn–Zn": 3.81}, "lowest_mixture_of_other_formulas": [{"formula": "ZnS2", "space_group": "Pa-3", "share_of_atoms": 0.75, "formation_energy_eV_per_atom": -0.51, "structure_is_from": "the Materials Project"}, {"formula": "Zn", "share_of_atoms": 0.25}], "energy_above_that_mixture_meV_per_atom": -599}, "measured": ["Measured on ZnS (phase not stated): band gap 3.54 eV (300 K, direct).", "Measured on ZnS (β, zincblende, F-43m): band gap 3.84 eV.", "Measured on ZnS (sphalerite, F-43m): band gap 3.6 eV.", "Measured on ZnS (sphalerite, F-43m): band gap 3.6 eV (at Γ).", "Measured on ZnS (zincblende, F-43m): band gap 3.66 eV (300 K, direct).", "Measured on ZnS (zincblende, F-43m): band gap 3.7 eV (300 K).", "Measured on ZnS (phase not stated): cohesive energy 602 kJ/mol, or 3.12 eV per atom (heats of formation).", "Measured on ZnS (phase not stated): cohesive energy 3.18 eV per atom (printed per chemical bond, four bonds per atom pair).", "Measured on ZnS (phase not stated): cohesive energy 145.8 kcal/mol.", "Measured on ZnS (wurtzite, P63mc): density 4.1 g/cm³ (300 K).", "Measured on ZnS (phase not stated): density 4.1 g/cm³.", "Measured on ZnS (wurtzite, P63mc): density 4.1 g/cm³ (synthetic).", "Measured on ZnS (phase not stated): formation enthalpy -206 kJ/mol (298 K).", "Measured on ZnS (zincblende, F-43m): formation enthalpy -206 kJ/mol, or -1.068 eV/atom (298.15 K).", "Measured on ZnS (sphalerite, F-43m): formation enthalpy -206 kJ/mol (298 K).", "Measured on ZnS (8-layer polytype, P63mc): volume 19.71 Å³/atom (diffraction).", "Measured on ZnS (P63mc): volume 19.81 Å³/atom (diffraction)."], "notes_on_the_results": {"notes": ["Through its 4 S, each Zn shares corners with 12 Zn (Zn–S–Zn 109 to 110°).", "Another structure of this formula, a measured one (COD 9000107) in space group F-43m, lies 1 meV per atom below the crystal, which counts as a tie, and has nearly the same volume.", "No moments survive from a start with parallel spins.", "The band gap is direct, at Γ."]}, "run_times": {"relaxation_and_ground_state": ["The learned potential PET-MAD, first guess at the structure, which DFT may not use (36 atoms): 16 s on 4 vCPUs (AMD EPYC).", "r²SCAN single point, 2 runs (36 atoms): 15 s (36 k-points, spin-polarised) and 15 s (100 k-points) on 16 vCPUs (AMD EPYC).", "r²SCAN relaxation (36 atoms, 36 k-points, 4 steps): 16 s on 16 vCPUs (AMD EPYC).", "r²SCAN single point with band energies, 2 runs (36 atoms, 36 k-points): 14 s (bands at 8 k-points) and 22 s (bands at 28 k-points) on 16 vCPUs (AMD EPYC).", "Together these used 23 vCPU-minutes."]}}